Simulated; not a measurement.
{"formula": "Nb2O5", "space_group": "P2_1/m", "property": "Seebeck coefficient against doping and temperature", "of": {"carriers": "electrons"}, "method": {"name": "Boltzmann equation at a constant relaxation time, on HSE06's bands with spin–orbit coupling, as our own script fitted them to its levels and r²SCAN's", "program": "The DFT code and BoltzTraP2 26.3.1", "known_error": "In our only tests with gaps over 1 eV in r²SCAN, on three oxides and TiCoSb, whose gaps reach 2.2 eV, it fell short of all 14 measured coefficients, typically by a third."}, "notes": ["BoltzTraP2 interpolated the bands from 319 k-points that symmetry leaves distinct, and misses further points near the edges by about 1 meV.", "Each mass is that of one parabolic band with as many electrons and the same conductivity or Seebeck coefficient.", "While one sign of carrier conducts, the coefficient depends on how the relaxation time changes with energy, and not on its length. The second set of values has scattering in proportion to the density of states, which in doped crystals missed measurements by more, nearly always falling short, and sometimes had the wrong sign.", "The highest power factor is sought among the dopings of 10¹⁷ to 10²¹ per cm³ that give the coefficient the carriers' own sign, and leave the Fermi level within 0.5 eV of the gap.", "Doping only moves the Fermi level in the static crystal's bands, which is crude at 10²¹ per cm³. Phonon drag and polarons are left out, and whether the crystal can be so doped or so heated isn't calculated.", "The remaining notes are on the crystal's structure and ground state.", "In a wide-gap oxide of Ti, V, Nb, Ta, Mo or W, the gap in r²SCAN+rVV10 is typically 0 to 15% below the measured edge of absorption, by our tests."], "caution": "Some of these results are doubtful; see the notes after them.", "structure": {"cell": {"a": 6.658, "b": 3.792, "c": 6.843, "beta": 90.36}, "sites": [["Nb", "2e", 0.1984, 0.25, 0.106], ["Nb", "2e", 0.734, 0.25, 0.3088], ["O", "2e", 0.0327, 0.25, 0.3223], ["O", "2e", 0.251, 0.25, 0.7914], ["O", "2e", 0.459, 0.25, 0.1729], ["O", "2e", 0.6712, 0.25, 0.5511], ["O", "2e", 0.8585, 0.25, 0.9682]], "relaxed_in": "r²SCAN+rVV10", "starting_structure": "a calculated one from the Materials Project"}, "values": {"net_doping_per_cm3": [1e+18, 1e+19, 1e+20, 1e+21], "seebeck_coefficient_microvolt_per_K": {"300 K": [-605, -407, -214, -61], "600 K": [-684, -486, -289, -106], "900 K": [-725, -527, -329, -137]}, "seebeck_coefficient_with_scattering_by_density_of_states_microvolt_per_K": {"300 K": [-569, -371, -180, -52], "600 K": [-653, -455, -260, -92], "900 K": [-698, -500, -304, -118]}, "seebeck_coefficient_by_axis_microvolt_per_K": {"best conducting": {"300 K": [-606, -408, -215, -62], "600 K": [-685, -487, -291, -107], "900 K": [-726, -528, -330, -139]}, "second": {"300 K": [-604, -407, -214, -61], "600 K": [-683, -485, -289, -106], "900 K": [-724, -526, -328, -136]}, "third": {"300 K": [-599, -402, -209, -29], "600 K": [-658, -460, -262, -72], "900 K": [-701, -502, -305, -126]}}, "conductivity_over_relaxation_time_1e18_per_ohm_m_s": {"300 K": [0.025, 0.25, 2.5, 24], "600 K": [0.025, 0.25, 2.4, 24], "900 K": [0.024, 0.24, 2.4, 23]}, "conductivity_over_relaxation_time_by_axis_1e18_per_ohm_m_s": {"best conducting": {"300 K": [0.039, 0.39, 3.9, 38], "600 K": [0.038, 0.38, 3.8, 37], "900 K": [0.037, 0.37, 3.7, 36]}, "second": {"300 K": [0.036, 0.36, 3.6, 34], "600 K": [0.035, 0.35, 3.5, 33], "900 K": [0.033, 0.33, 3.3, 32]}, "third": {"300 K": [0.001, 0.01, 0.099, 0.71], "600 K": [0.00087, 0.0087, 0.085, 0.63], "900 K": [0.00074, 0.0074, 0.072, 0.58]}}, "fermi_level_above_the_conduction_band_bottom_eV": {"300 K": [-0.12, -0.06, 0.01, 0.15], "600 K": [-0.29, -0.17, -0.05, 0.14], "900 K": [-0.48, -0.3, -0.12, 0.12]}, "conductivity_mass_in_electron_masses": {"300 K": [1.1, 1.1, 1.1, 1.2], "600 K": [1.1, 1.1, 1.2, 1.2], "900 K": [1.2, 1.2, 1.2, 1.2]}, "seebeck_mass_in_electron_masses": {"300 K": [2.4, 2.4, 2.3, 2.1], "600 K": [2.2, 2.2, 2.2, 1.9], "900 K": [2.0, 2.0, 2.0, 1.8]}, "highest_power_factor_over_relaxation_time_1e10_W_per_m_K2_s": {"300 K": 13, "600 K": 30, "900 K": 44}, "doping_at_that_power_factor_per_cm3": {"300 K": 3e+20, "600 K": 5e+20, "900 K": 7e+20}, "seebeck_coefficient_at_that_power_factor_microvolt_per_K": {"300 K": -142, "600 K": -158, "900 K": -168}, "gap_of_these_bands_eV": 4.09}, "ground_state": {"method": "r²SCAN+rVV10", "program": "dft", "energy_above_hull_meV_per_atom": 68, "magnetic_order": "none"}, "notes_on_the_results": {"notes": ["The bands are r²SCAN's, corrected by a fit to HSE06's own levels at 45 k-points. Near the edges the fit misses a point that is left out of it by about 3 meV, on average.", "The bands have a gap of 4.09 eV, against a gap of 3.06 eV in r²SCAN with spin–orbit coupling.", "Within 0.3 eV of their bottom, the conduction bands have minima at Γ (one valley) and at Γ (one valley, 0.04 eV higher).", "The values without an axis are for grains of all orientations side by side. In so low a symmetry the axes are the conductivity's principal ones, which are found anew at each doping and temperature. It can conduct under 5% as well along the third as it does at best, so the coefficient there is of little use.", "The remaining notes are on the crystal's structure and ground state.", "The crystal's relaxation moved far from the starting structure.", "The crystal lies 68 meV per atom above another structure of this formula, a measured one (COD 1528678) in space group C2/c."]}, "run_times": {"this_property": ["r²SCAN single point, 2 runs (14 atoms): 4 s (48 k-points) and 16 s (216 k-points) on 4 vCPUs (AMD EPYC).", "r²SCAN single point with band energies (14 atoms, 48 k-points, bands at 113 k-points): 7 s on 16 vCPUs (AMD EPYC).", "r²SCAN single point with band energies, 2 runs (14 atoms, 48 k-points): 4 s (bands at 11 k-points) and 15 s (bands at 70 k-points) on 4 vCPUs (AMD EPYC).", "r²SCAN+SOC single point with band energies, 7 runs (14 atoms, 48 k-points): from 9 s (bands at 16 k-points) to 24 s (bands at 71 k-points) on 16 vCPUs (AMD EPYC), summing to 1.9 min.", "Gaussian-process model of a hybrid's correction to the bands, 3 runs: 2 to 3 s each on 4 vCPUs (AMD EPYC), summing to 7 s.", "HSE06+SOC single point with band energies, 3 runs (14 atoms, 45 k-points, light settings): from 77 s (bands at 9 k-points) to 95 s (bands at 12 k-points) on 16 vCPUs (AMD EPYC), summing to 4.4 min.", "BoltzTraP2, band interpolation and Boltzmann transport (14 atoms, 12 bands, 319 irreducible k-points): 7 s on 4 vCPUs (AMD EPYC).", "BoltzTraP2, band interpolation and search for valleys (14 atoms, 12 bands, 319 irreducible k-points): 4 s on 4 vCPUs (AMD EPYC).", "Together these used 1.8 vCPU-hours."]}}